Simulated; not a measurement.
{"formula": "InGeTaS5", "space_group": "P-1", "property": "surface energy and band edges", "of": {"face": "(1 -1 1)", "termination": "S, with 2 S at 0.65 Å beneath it as cut"}, "method": {"name": "r²SCAN on a slab, with HSE06 for the band edges that are marked so", "program": "dft", "known_error": "In our tests on ten faces, ionisation energies were on average 0.4 eV off in HSE06 and 0.8 in r²SCAN, and up to 1.1 and 1.7 too low (MgO), and seven faces' affinities 0.3 and 0.4 eV off on average, and up to 0.9 and 1.2; the surface energy is untested."}, "notes": ["Layers, chains or molecules can stay where the learned potential left them, with forces under the limit, so the outer atoms' moves are unsure.", "The cut parts a slightly buckled plane of atoms, and a face that ends in the whole plane can have very different values.", "The slab is bare and stoichiometric. A learned potential (PET-OMat) chose its cut and starting positions, from which r²SCAN relaxed it, with its middle held. A reconstruction may have been missed.", "The values leave out spin–orbit coupling."], "caution": "The crystal's structure or ground state is in some doubt; see the notes after the results.", "values": {"surface_energy_J_per_m2": 0.16, "ionisation_energy_eV": 5.82, "electron_affinity_eV": 5.38, "ionisation_energy_hse06_eV": 6.01, "electron_affinity_hse06_eV": 5.24, "gap_at_face_eV": 0.44, "tensile_surface_stress_averaged_over_directions_N_per_m": 0.1, "outer_atoms_move_out_from_slab_middle_A": {"S": 0.03}}, "structure": {"cell": {"a": 6.913, "b": 6.981, "c": 8.851, "alpha": 79.92, "beta": 73.06, "gamma": 76.56}, "sites": [["In", "2i", -0.0186, 0.4563, 0.2108], ["Ge", "2i", 0.2065, 0.9798, 0.8817], ["Ta", "2i", 0.4765, 0.7614, 0.4977], ["S", "2i", 0.1146, 0.9399, 0.1496], ["S", "2i", 0.2485, 0.0635, 0.4978], ["S", "2i", 0.2588, 0.5596, 0.4692], ["S", "2i", 0.3797, 0.2238, 0.7979], ["S", "2i", 0.3863, 0.6973, 0.7942]], "relaxed_in": "r²SCAN", "starting_structure": "a calculated one from the Open Quantum Materials Database", "slab": {"atoms": 80, "thickness_A": 19.9, "surface_cell": {"a": 9.51, "b": 10.91, "gamma": 73.0}}}, "ground_state": {"method": "r²SCAN", "program": "dft", "energy_above_hull_meV_per_atom": 97, "magnetic_order": "none"}, "notes_on_the_results": {"notes": ["The cut breaks 2.0 In–S (2.95 Å) and 2.0 Ta–S (2.58 Å) bonds per nm², besides 1.0 In–In (3.62 Å) contacts, for the two new faces together.", "The remaining notes are on the crystal's structure and ground state.", "The crystal's relaxation moved far from the starting structure.", "In r²SCAN, a gap as narrow as this crystal's is often half the real one, or less."]}, "run_times": {"this_property": ["The learned potential PET-OMat, first guess at the structure, which DFT may not use (16 atoms): 11 s on 4 vCPUs (AMD EPYC).", "The learned potential PET-OMat, screening and relaxations of candidate slabs, 3 runs (at most 128 atoms): from 94 s (1 face) to 9.1 min (16 faces) on 16 vCPUs (AMD EPYC), summing to 13 min.", "r²SCAN relaxation in a fixed cell, 6 runs (cell with vacuum): from 43 s (32 atoms, 12 k-points, 6 steps) to 84 s (48 atoms, 12 k-points, 8 steps) on 16 vCPUs, summing to 7.2 min.", "r²SCAN single point, 12 runs: from 7 s (16 atoms, 81 k-points) to 93 s (80 atoms, 10 k-points, cell with vacuum) on 16 vCPUs, summing to 6.8 min.", "r²SCAN single point with band energies, 5 runs: from 8 s (16 atoms, 60 k-points, bands at 1 k-point) to 2.0 min (80 atoms, 10 k-points, bands at 17 k-points, cell with vacuum) on 16 vCPUs, summing to 4.7 min.", "HSE06 single point with band energies (16 atoms, 48 k-points, bands at 1 k-point): 31 s on 32 vCPUs (Intel Xeon).", "HSE06 single point (16 atoms, 48 k-points): 18 s on 32 vCPUs (AMD EPYC).", "HSE06 single point, 3 runs (cell with vacuum): from 2.2 min (32 atoms, 6 k-points) to 6.2 min (48 atoms, 6 k-points) on 16 vCPUs (Intel Xeon), summing to 14 min.", "Together these used 13 vCPU-hours.", "These runs were for 3 cuts of its faces together."]}}